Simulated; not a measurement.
{"formula": "UTe2Br2", "space_group": "P-1", "property": "band gap", "method": {"name": "HSE06, without phonons or spin–orbit coupling", "program": "dft", "known_error": "We have no test on such magnets, and in our tests on four magnetic dioxides of actinides HSE06 missed the measured gap by 0.3 eV on average."}, "notes": ["Whether the gap is direct is judged in the zone of the magnetic cell, which is twice as large as the crystal's primitive cell and folds its bands.", "Spin–orbit coupling, which is left out, splits a partly filled f shell, and may change this gap markedly.", "The remaining notes are on the crystal's structure and ground state.", "A partly filled 5f shell has several states in r²SCAN, and a calculation can end in one that is up to 0.1 eV per atom above the lowest, with another gap and another ranking of the magnetic orders.", "The ground state's moments on uranium are the spins alone, without the orbital moments that spin–orbit coupling brings. The real moments on uranium, and their order, may be quite different, or they may vanish.", "r²SCAN puts the filled 5f levels of uranium too high and the empty ones too low, so the real gap may be much wider than r²SCAN's, as it was by 1.5 to 2 eV in our tests of three dioxides.", "r²SCAN+rVV10 can choose the wrong magnetic order, or give one to a crystal that really has none."], "structure": {"cell": {"a": 7.257, "b": 7.825, "c": 7.801, "alpha": 67.9, "beta": 67.41, "gamma": 62.08}, "sites": [["U", "2i", 0.1474, 0.2002, 0.0006], ["Te", "2i", 0.1071, 0.5865, 0.6574], ["Te", "2i", 0.2659, 0.4647, 0.1333], ["Br", "2i", 0.1715, 0.9867, 0.7578], ["Br", "2i", 0.4051, 0.8684, 0.2419]], "relaxed_in": "r²SCAN+rVV10", "starting_structure": "a calculated one from the Alexandria database"}, "values": {"band_gap_eV": 1.46, "gap_type": "indirect", "least_direct_gap_eV": 1.53, "band_gap_with_spin_orbit_eV": null}, "ground_state": {"method": "r²SCAN+rVV10", "program": "dft", "energy_above_hull_meV_per_atom": 32, "band_gap_eV": 0.75, "band_gap_with_spin_orbit_eV": 0.68, "magnetic_order": "antiferromagnetic"}, "notes_on_the_results": {"notes": ["HSE06 with spin–orbit coupling isn't set up here for magnets. The change that the coupling makes in r²SCAN+rVV10 would leave a gap of 1.39 eV, but what it does to this partly filled shell there needn't hold in HSE06."]}, "run_times": {"this_property": ["HSE06 single point with band energies, 2 runs (20 atoms, 18 k-points, bands at 8 k-points, spin-polarised): 25 to 32 min each on 32 vCPUs (Intel Xeon).", "PBEsol+U single point, 2 runs (20 atoms, 4 k-points, spin-polarised): 61 s to 3.1 min each on 4 vCPUs (Intel Xeon).", "PBEsol+U search for the lowest filling of the orbitals (20 atoms, 4 k-points, spin-polarised, light settings): 1.7 min on 4 vCPUs (Intel Xeon).", "Together these used 31 vCPU-hours."]}}